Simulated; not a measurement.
{"formula": "BaCa3Zn2", "space_group": "C2/m", "property": "plasma frequency and Fermi velocity", "method": {"name": "r²SCAN", "program": "The DFT code and BoltzTraP2 26.3.1", "known_error": "In our tests on 28 metals, its plasma frequencies missed the measured ones by 13% in the median and were mostly too high, most of all in the magnets Fe and FeSn, at 1.7 and 2.6 times the measured."}, "notes": ["BoltzTraP2 interpolated the bands from 2761 irreducible k-points. The sums over the Fermi surface are at 300 K, without spin–orbit coupling. The plasma frequency is Drude's, unscreened. All electrons are taken to have one mean free path λ, which isn't calculated. Correlations that make electrons heavier are left out.", "These are the figures of the magnetic order that is given, and can change much with that order.", "The remaining notes are on the crystal's structure and ground state.", "r²SCAN can give a metal moments that are too large, or that the real one lacks, and can choose the wrong order."], "caution": "The crystal's structure or ground state is in some doubt; see the notes after the results.", "values": {"plasma_frequency_eV": 2.45, "rms_fermi_velocity_1e5_m_per_s": 3.11, "resistivity_times_mean_free_path_1e-16_ohm_m2": 28.0, "lowest_plasma_frequency_eV": 1.8, "highest_plasma_frequency_eV": 2.85, "resistivity_times_mean_free_path_along_best_axis_1e-16_ohm_m2": 22.5, "resistivity_times_mean_free_path_along_worst_axis_1e-16_ohm_m2": 44.3, "spin_polarisation_of_current_percent": 2}, "structure": {"cell": {"a": 18.066, "b": 4.412, "c": 12.884, "beta": 122.98}, "sites": [["Ba", "4i", 0.1513, 0, 0.2271], ["Ca", "4i", 0.1481, 0, 0.7431], ["Ca", "4i", 0.4145, 0, 0.5508], ["Ca", "4i", 0.4173, 0, 0.0778], ["Zn", "4i", 0.2325, 0, 0.5381], ["Zn", "4i", 0.2345, 0, 0.0349]], "relaxed_in": "r²SCAN", "starting_structure": "a calculated one from the Alexandria database"}, "ground_state": {"method": "r²SCAN", "program": "dft", "energy_above_hull_meV_per_atom": 35, "magnetic_order": "ferromagnetic", "kind_of_order_is_decided_in_this_method": false}, "notes_on_the_results": {"notes": ["The plasma frequency is 2.85 eV along b, 2.58 at 10° from the normal to the bc plane and 1.80 at 10° from c, with a root mean square of 2.45.", "The resistivity times λ is 22.5 × 10⁻¹⁶ Ω m² along b, 24.9 at 11° from the normal to the bc plane and 44.3 at 11° from c, with a harmonic mean of 28.0.", "The mean plasma frequency is 1.75 eV for the majority spin and 1.71 eV for the minority spin, which add in squares. In these sums the two spins have 0.45 and 0.40 states per eV and atom, with root-mean-square velocities of 3.07 and 3.16 × 10⁵ m/s. With one relaxation time, the current's spin polarisation is 2%, in favour of the majority spin.", "The remaining notes are on the crystal's structure and ground state.", "Another structure of this formula, one from OQMD in space group P4mm, lies 13 meV per atom below the crystal.", "The magnetic order is undecided, since no order with opposed spins was tried."]}, "run_times": {"this_property": ["r²SCAN single point with band energies, 11 runs (12 atoms, 240 k-points, spin-polarised): from 2.2 min (bands at 64 k-points) to 6.3 min (bands at 920 k-points) on 16 vCPUs (Intel Xeon), summing to 44 min.", "BoltzTraP2, band interpolation and Boltzmann transport, 5 runs (12 atoms): from 3 s (17 bands, 64 irreducible k-points) to 39 s (18 bands, 2,761 irreducible k-points) on 4 vCPUs, summing to 58 s.", "Together these used 12 vCPU-hours."]}}